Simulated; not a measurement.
{"material": "amorphous SiO₂/largely crystalline HfO₂ with an oxide layer of 75% Dy and 25% La", "family": "dipole layers between amorphous silica and largely crystalline hafnia", "design": {"dopant": "La", "codopant": "Dy", "share": 75}, "added_cations_1e14_per_cm2": {"Dy": 5.44, "La": 1.81}, "method": "Learned potentials made this structure. NEP89 quenched the two films, and PET-MAD relaxed them, and then, with every mass set to 25 u, melted the middle of the stack at 5000 K, held it at 3200 K for 4.5 ps, cooled it to 1400 K in 9 ps and then to 100 K, and relaxed it. r²SCAN in our DFT code at 500 eV (PAW, Γ point, dipole correction) then relaxed it for up to 12 steps, towards 0.12 eV/Å. Atoms tagged 0 stayed where the potentials put them, and those tagged 2 moved as one body. The undoped stacks' and crystalline oxides' values were calculated beforehand in our DFT code, with the same PAW files. A threshold shift is the vacuum step of a blank, which is the same stack with a layer of HfO₂, less this stack's. The learned potential is poor for open 4f shells, so it melted Y in place of Dy, and only the DFT relaxation tells the two apart. There Dy is trivalent, with its 4f electrons held in the core, so their levels are left out of the gap.", "check_against_measurements": "This method missed its check: for six elements, differences between mean shifts were 0.32 V off, where 0.25 was allowed and predicting no change gives 0.44. That supports a large change's direction, and not its size. The other quantities are unchecked. Measured with Dy alone, in other stacks: about −0.25 V from a 1 nm cap, of which an unknown share reached the interface (Van Elshocht et al., Journal of Vacuum Science and Technology B 27, 209, 2009).", "limits": "There is no silicon channel, gate metal or fixed charge, and the layer was put at the interface by hand. The potentials have no explicit long-range electrostatics. PET-MAD's energies favour large dipoles more than r²SCAN's do, so it probably exaggerates differences between layers. The slab's free faces can set its gap. The melt's height is fixed by an assumed volume for each oxide, which the added thickness mostly repeats.", "note": "This is one small glass. Its step scatters from glass to glass by 0.6 to 1.2 V, depending on the layer, so only the mean of many is a prediction. A state's shares are as our DFT code divides it among the atoms, and another division would give other shares.", "caution": "Some of these results are doubtful; see the notes after them.", "zero_of_the_shifts": "The blank only adds HfO₂ to HfO₂, which should shift nothing, yet its vacuum step lies 0.26 ± 0.05 V from that of the stack with no layer, for an unknown cause. So the zero of these shifts is unsure by about that much, and those from the blank were mostly more negative than the measured ones.", "threshold_shift_of_all_cells_V": {"mean": -0.403, "standard_error": 0.076, "cells": 128, "mean_from_the_stack_with_no_layer": -0.138}, "r2SCAN": {"vacuum_step_hafnia_less_silica_eV": -1.625, "slab_gap_eV": 4.286, "highest_filled_state_shares": {"O": 0.95, "Si": 0.02, "Hf": 0.01, "Dy": 0.01, "La": 0.0}, "lowest_empty_state_shares": {"O": 0.4, "Si": 0.0, "Hf": 0.59, "Dy": 0.0, "La": 0.01}, "threshold_shift_V": 0.055, "largest_force_left_eV_per_angstrom": 0.405, "dopants": {"Dy": {"effective_coordination_number": 5.42, "oxygen_bond_angstrom": 2.272, "share_of_its_oxygens_on_Si": 0.5, "share_of_its_oxygens_on_Hf": 0.57}, "La": {"effective_coordination_number": 4.84, "oxygen_bond_angstrom": 2.428, "share_of_its_oxygens_on_Si": 0.42, "share_of_its_oxygens_on_Hf": 0.75}}, "Si_O_Si_bridges": 41, "oxygens_on_one_Si": 15, "O_O_bonds": 0}, "structure_from_the_learned_potentials": {"cell_angstrom": [10.5, 10.5, 29.0], "elements": "O Si Si O O Si Si O O Si O O O O O O Si Si O O O O O Si O O O O O Si O O Si Si Si O O O O O Si O Si O O Si O Si O O O O O O Si Si Si O Si O Si O O O O O Si Si Si O O O O O O O Hf O O Hf Hf O Hf O Hf O O Hf O O O Hf O O Hf O Hf O O Hf O O O O Hf O O O Hf Hf O O O Hf O Hf O Hf O O O Hf O Hf O Hf O O O Hf O O Hf O O Hf O Hf O O O Hf O O O Dy Dy O Dy La Dy O O O O La O O Dy O Dy O O O", "tags": "01110110100100100000110011110000010110001101001101000110001101001101100012212112121121211212222111121122221221122221211121122112121112212211212211111111111111111111", "positions_angstrom": [[3.617, 1.126, 7.208], [9.851, 3.732, 11.489], [7.252, 2.093, 10.985], [8.033, 1.003, 10.064], [2.63, 7.328, 5.381], [5.008, 6.206, 12.49], [1.327, 1.484, 10.603], [6.095, 4.151, 5.618], [10.105, 7.66, 17.054], [1.507, 3.139, 6.004], [9.418, 0.23, 5.835], [1.734, 8.403, 9.678], [2.141, 4.634, 5.765], [0.182, 6.115, 5.827], [6.214, 2.878, 10.001], [10.441, 2.784, 5.671], [6.279, 2.517, 5.808], [1.749, 6.162, 6.157], [7.219, 9.412, 6.686], [8.988, 1.961, 7.758], [1.579, 0.328, 11.677], [9.468, 4.604, 10.178], [2.459, 2.173, 5.107], [8.832, 9.543, 6.787], [7.494, 9.259, 12.3], [4.356, 8.892, 10.655], [5.439, 6.514, 10.92], [0.698, 2.831, 11.346], [9.32, 8.074, 6.391], [2.61, 7.685, 8.476], [4.846, 8.746, 6.148], [6.202, 2.205, 7.407], [6.778, 5.261, 6.608], [9.94, 8.025, 15.471], [9.443, 6.507, 6.763], [0.148, 1.103, 9.596], [5.926, 5.068, 13.224], [1.699, 2.822, 7.599], [9.465, 6.393, 8.394], [7.808, 2.2, 5.356], [8.519, 8.149, 11.798], [3.479, 5.638, 12.763], [3.26, 8.761, 5.924], [8.393, 7.219, 10.473], [5.09, 1.649, 5.092], [9.194, 1.832, 6.133], [2.694, 1.767, 9.743], [0.974, 8.138, 11.072], [9.324, 9.931, 8.286], [0.392, 6.598, 10.834], [3.969, 6.852, 8.79], [2.619, 8.9, 7.402], [6.53, 4.688, 8.108], [8.43, 2.954, 11.742], [6.941, 1.125, 13.832], [3.077, 2.262, 8.235], [6.088, 8.315, 7.054], [6.265, 6.781, 6.564], [9.542, 6.194, 9.954], [10.053, 4.675, 12.769], [3.602, 1.123, 5.577], [0.682, 8.779, 14.773], [8.343, 5.433, 6.264], [1.749, 6.509, 7.764], [8.622, 8.917, 15.147], [5.133, 7.833, 16.22], [5.746, 3.326, 8.485], [9.214, 0.893, 8.953], [5.002, 7.675, 9.833], [5.972, 8.356, 8.687], [3.092, 10.142, 5.074], [4.138, 3.494, 8.335], [0.222, 1.241, 15.8], [0.38, 7.877, 21.902], [0.429, 9.628, 23.857], [9.197, 3.912, 15.71], [1.795, 9.626, 22.382], [4.381, 3.835, 19.08], [1.885, 9.914, 20.302], [7.044, 2.62, 22.401], [5.896, 7.973, 19.75], [5.632, 0.874, 21.912], [6.922, 8.359, 14.171], [1.671, 2.566, 20.339], [9.635, 4.371, 23.493], [5.3, 1.199, 18.704], [8.487, 9.624, 23.922], [0.248, 4.109, 19.767], [2.995, 9.741, 16.452], [8.155, 4.37, 22.114], [2.216, 1.007, 18.311], [7.043, 6.121, 22.4], [3.23, 9.624, 23.917], [8.489, 6.124, 23.922], [1.794, 2.626, 22.38], [9.469, 10.276, 19.257], [2.974, 5.254, 18.715], [8.606, 1.045, 13.991], [7.043, 2.66, 20.284], [7.047, 9.622, 22.396], [6.988, 9.667, 20.205], [1.8, 5.736, 20.201], [5.673, 2.62, 23.873], [5.628, 4.369, 21.914], [1.793, 6.126, 22.382], [2.91, 7.877, 22.098], [6.84, 4.486, 17.949], [8.158, 7.872, 22.109], [9.634, 7.873, 23.492], [3.683, 0.529, 19.578], [7.182, 7.662, 18.255], [5.629, 7.865, 21.914], [8.488, 2.62, 23.926], [9.636, 0.873, 23.491], [5.674, 6.118, 23.873], [2.283, 1.013, 16.068], [0.378, 4.375, 21.901], [3.609, 8.173, 17.346], [6.754, 2.34, 14.961], [10.052, 6.496, 14.809], [0.431, 2.626, 23.858], [0.603, 0.882, 19.728], [1.441, 4.09, 18.09], [4.377, 4.374, 23.495], [5.673, 9.622, 23.864], [6.138, 4.37, 19.786], [2.317, 6.643, 17.371], [2.912, 0.874, 22.096], [9.621, 2.378, 19.519], [4.377, 7.873, 23.495], [6.868, 6.194, 20.35], [3.728, 2.367, 15.883], [7.802, 0.997, 19.355], [2.908, 4.378, 22.098], [0.43, 6.124, 23.859], [8.876, 2.011, 15.832], [0.383, 0.88, 21.9], [4.378, 0.873, 23.493], [2.319, 0.567, 14.139], [7.264, 6.549, 15.339], [8.16, 0.872, 22.106], [6.225, 6.251, 16.956], [3.231, 2.625, 23.909], [3.231, 6.127, 23.914], [9.734, 5.504, 18.818], [1.262, 6.076, 13.318], [8.153, 5.104, 13.989], [8.247, 7.092, 13.011], [0.329, 5.405, 16.635], [9.357, 7.748, 19.229], [3.885, 4.248, 14.572], [10.056, 8.868, 11.652], [7.748, 1.528, 17.442], [5.161, 7.668, 13.269], [6.096, 10.297, 14.251], [3.772, 9.703, 12.64], [1.946, 8.086, 12.345], [4.694, 6.586, 18.691], [5.581, 2.704, 17.058], [1.888, 4.915, 14.984], [0.278, 10.492, 13.602], [6.448, 1.514, 12.294], [4.264, 9.146, 19.11], [4.894, 4.854, 16.296]]}, "structure_after_r2SCAN": {"cell_angstrom": [10.5, 10.5, 29.0], "elements": "O Si Si O O Si Si O O Si O O O O O O Si Si O O O O O Si O O O O O Si O O Si Si Si O O O O O Si O Si O O Si O Si O O O O O O Si Si Si O Si O Si O O O O O Si Si Si O O O O O O O Hf O O Hf Hf O Hf O Hf O O Hf O O O Hf O O Hf O Hf O O Hf O O O O Hf O O O Hf Hf O O O Hf O Hf O Hf O O O Hf O Hf O Hf O O O Hf O O Hf O O Hf O Hf O O O Hf O O O Dy Dy O Dy La Dy O O O O La O O Dy O Dy O O O", "tags": "01110110100100100000110011110000010110001101001101000110001101001101100012212112121121211212222111121122221221122221211121122112121112212211212211111111111111111111", "positions_angstrom": [[3.617, 1.126, 7.208], [10.054, 3.623, 11.404], [7.363, 2.155, 10.946], [8.271, 1.089, 10.134], [2.63, 7.328, 5.381], [5.245, 6.093, 12.349], [1.38, 1.234, 10.464], [6.095, 4.151, 5.618], [10.522, 7.511, 16.942], [1.507, 3.139, 6.004], [9.418, 0.23, 5.835], [1.833, 8.473, 9.655], [2.141, 4.634, 5.765], [0.182, 6.115, 5.827], [6.253, 2.838, 9.979], [10.441, 2.784, 5.671], [6.279, 2.517, 5.808], [1.749, 6.162, 6.157], [7.219, 9.412, 6.686], [8.988, 1.961, 7.758], [1.508, -0.137, 11.312], [10.007, 4.546, 10.07], [2.459, 2.173, 5.107], [8.832, 9.543, 6.787], [7.554, 9.048, 12.28], [4.447, 8.75, 10.763], [5.636, 6.416, 10.783], [0.64, 2.39, 11.427], [9.32, 8.074, 6.391], [2.61, 7.685, 8.476], [4.846, 8.746, 6.148], [6.202, 2.205, 7.407], [6.778, 5.261, 6.608], [10.447, 8.157, 15.44], [9.443, 6.507, 6.763], [0.326, 1.097, 9.292], [6.098, 4.874, 13.041], [1.699, 2.822, 7.599], [9.465, 6.393, 8.394], [7.808, 2.2, 5.356], [8.655, 8.005, 11.798], [3.707, 5.568, 12.554], [3.26, 8.761, 5.924], [8.568, 7.023, 10.516], [5.09, 1.649, 5.092], [9.194, 1.832, 6.133], [2.758, 1.729, 9.753], [1.127, 8.418, 11.11], [9.324, 9.931, 8.286], [0.605, 6.751, 10.81], [3.969, 6.852, 8.79], [2.619, 8.9, 7.402], [6.53, 4.688, 8.108], [8.462, 3.196, 11.628], [7.256, 1.044, 13.73], [3.077, 2.262, 8.235], [6.088, 8.315, 7.054], [6.265, 6.781, 6.564], [9.825, 6.171, 9.928], [10.34, 4.565, 12.659], [3.602, 1.123, 5.577], [1.037, 9.303, 15.118], [8.343, 5.433, 6.264], [1.749, 6.509, 7.764], [8.99, 8.78, 15.039], [5.795, 7.835, 15.935], [5.746, 3.326, 8.485], [9.302, 0.898, 8.908], [5.054, 7.613, 9.818], [5.972, 8.356, 8.687], [3.092, 10.142, 5.074], [4.138, 3.494, 8.335], [0.635, 1.427, 15.512], [1.103, 7.594, 21.501], [1.152, 9.346, 23.456], [9.54, 3.975, 15.414], [2.518, 9.344, 21.981], [4.988, 3.838, 18.789], [2.548, 9.62, 19.932], [7.766, 2.337, 22.0], [6.406, 7.858, 19.389], [6.355, 0.592, 21.511], [7.219, 8.191, 14.237], [2.572, 2.112, 19.88], [10.358, 4.088, 23.092], [5.648, 1.221, 18.351], [9.21, 9.342, 23.521], [1.049, 3.902, 19.325], [3.738, 9.622, 15.563], [8.878, 4.087, 21.713], [2.705, 0.529, 17.808], [7.766, 5.838, 21.999], [3.953, 9.342, 23.515], [9.212, 5.841, 23.521], [2.517, 2.343, 21.978], [10.121, 9.937, 18.894], [3.628, 5.189, 18.083], [8.927, 1.002, 13.788], [7.738, 2.398, 19.9], [7.77, 9.339, 21.995], [7.685, 9.429, 19.834], [2.499, 5.438, 19.758], [6.396, 2.337, 23.472], [6.351, 4.087, 21.513], [2.516, 5.844, 21.981], [3.632, 7.594, 21.697], [7.324, 4.267, 17.51], [8.881, 7.589, 21.708], [10.356, 7.59, 23.091], [4.154, 0.501, 19.291], [7.689, 7.44, 17.939], [6.352, 7.583, 21.512], [9.211, 2.337, 23.525], [10.359, 0.591, 23.09], [6.397, 5.836, 23.472], [2.648, 0.805, 15.633], [1.101, 4.093, 21.5], [4.177, 8.29, 16.918], [7.133, 2.352, 14.766], [10.814, 6.803, 14.58], [1.154, 2.343, 23.457], [1.23, 0.523, 19.303], [2.057, 3.969, 17.584], [5.1, 4.091, 23.093], [6.396, 9.34, 23.462], [6.806, 4.106, 19.426], [2.9, 6.759, 16.969], [3.635, 0.592, 21.695], [10.37, 2.083, 19.188], [5.1, 7.59, 23.093], [7.498, 5.94, 19.946], [4.076, 2.199, 15.547], [8.568, 0.773, 19.024], [3.631, 4.096, 21.697], [1.152, 5.841, 23.458], [9.297, 2.059, 15.58], [1.106, 0.597, 21.499], [5.101, 0.59, 23.092], [2.548, 0.678, 13.65], [7.659, 6.249, 15.157], [8.883, 0.59, 21.705], [6.648, 6.069, 16.765], [3.954, 2.343, 23.508], [3.954, 5.844, 23.512], [10.331, 5.191, 18.573], [1.552, 5.994, 12.988], [8.291, 4.848, 13.67], [8.523, 6.94, 13.013], [0.708, 5.335, 16.264], [9.822, 7.455, 19.077], [4.105, 4.128, 14.369], [10.093, 8.875, 11.689], [8.309, 1.351, 17.183], [5.458, 7.459, 13.24], [6.477, 10.239, 14.277], [4.091, 9.501, 12.84], [2.023, 8.168, 12.445], [5.186, 6.602, 18.335], [5.921, 2.59, 16.734], [2.14, 4.746, 14.682], [0.47, 10.474, 13.399], [6.661, 1.465, 12.245], [4.921, 9.152, 18.688], [5.016, 4.797, 16.224]]}, "notes_on_the_results": {"known_limit": "Where our DFT code holds a lanthanide's 4f shell in the core, it uses pslibrary's PAW files with an added f projector. That projector was set by agreement with VASP, so a repeat in VASP isn't wholly independent. "}, "run_times": ["melt and quench of 2 cells with the learned potential PET-MAD, 64 runs (164 atoms): 2,496 to 7,906 s each on 4 vCPUs (AMD EPYC, Intel Xeon).", "r²SCAN relaxation in our DFT code, 128 runs (164 atoms): 144 to 1,318 s each on 16 vCPUs (AMD EPYC, Intel Xeon).", "HSE06 single point in our DFT code, 4 runs (164 atoms): 440 to 667 s each on 16 vCPUs (AMD EPYC)."]}